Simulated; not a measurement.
{"formula": "Sr2In3", "space_group": "Fdd2", "property": "electric field gradients and quadrupole couplings", "method": {"name": "r²SCAN", "program": "dft", "known_error": "In our tests on 74 crystals, 83 quadrupole couplings of various elements lay typically 10% from the measured ones, and within 25% four times in five, though small ones can be far off."}, "notes": ["The gradients are for atoms at rest. Vzz is the tensor's principal value of largest size. A coupling is the size of eQVzz/h, for the isotope's tabulated quadrupole moment Q (Stone, IAEA, INDC(NDS)-0833, 2021). A site's number counts its element's sites in the structure's order.", "Spin–orbit coupling is left out, which can move the gradients at and beside In. In our tests it moved some heavy elements' by next to nothing, and Bi's in Bi₂Se₃ by over half."], "caution": "Some of these results are doubtful; see the notes after them.", "structure": {"cell": {"a": 11.327, "b": 16.853, "c": 6.705}, "sites": [["Sr", "16b", 0.0783, 0.1973, 0], ["In", "8a", 0, 0, 0.1928], ["In", "16b", 0.0724, 0.1216, 0.5122]], "relaxed_in": "r²SCAN", "starting_structure": "a calculated one from the Alexandria database"}, "values": {"sites": {"Sr": {"Vzz_1e21_V_per_m2": -0.77, "asymmetry": 0.85, "isotope": "87Sr", "quadrupole_coupling_size_MHz": 5.68, "highest_NQR_line_MHz": 0.889}, "In1": {"Vzz_1e21_V_per_m2": -3.75, "asymmetry": 0.39, "Vzz_axis": "at 15° to its shortest bond (to In)", "isotope": "115In", "quadrupole_coupling_size_MHz": 70.0, "highest_NQR_line_MHz": 11.5}, "In2": {"Vzz_1e21_V_per_m2": -9.1, "asymmetry": 0.69, "Vzz_axis": "at 76° to its shortest bond (to In)", "isotope": "115In", "quadrupole_coupling_size_MHz": 170, "highest_NQR_line_MHz": 27.2}}}, "ground_state": {"method": "r²SCAN", "program": "dft", "energy_above_hull_meV_per_atom": 46, "magnetic_order": "none"}, "notes_on_the_results": {"notes": ["By Löwdin's projections, In1's p orbital along the axis of Vzz holds 0.74 electrons, and the two across it 0.74 each on average; In2's p orbital along the axis of Vzz holds 0.83 electrons, and the two across it 0.66 each on average. These counts move charge from anions to cations, so they compare only between sites with like neighbours, and to about 0.03 electron. In our tests an imbalance of under 0.2 electron followed the gradient poorly.", "At Sr, a coarser mesh of k-points may change the gradient by up to a quarter, or by 0.04 × 10²¹ V/m² where it is small.", "Where the asymmetry is near 1, Vzz's sign and axis say little."]}, "run_times": {"this_property": ["r²SCAN single point with electric field gradients, 2 runs (10 atoms): 17 s (576 k-points) and 35 s (1,440 k-points) on 16 vCPUs (AMD EPYC).", "r²SCAN single point (10 atoms, 300 k-points): 75 s on 4 vCPUs (AMD EPYC).", "Together these used 19 vCPU-minutes."]}}